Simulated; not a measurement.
{"formula": "SrIrPdGe2", "space_group": "I-4m2", "property": "electric field gradients and quadrupole couplings", "method": {"name": "r²SCAN", "program": "our DFT code", "known_error": "These runs use's own PAW data, which differ from the ground state's."}, "notes": ["The gradients are for atoms at rest. Vzz is the tensor's principal value of largest size. A coupling is the size of eQVzz/h, for the isotope's tabulated quadrupole moment Q (Stone, IAEA, INDC(NDS)-0833, 2021).", "Spin–orbit coupling is left out, which can move the gradients at and beside Ir. In our tests it moved some heavy elements' by next to nothing, and Bi's in Bi₂Se₃ by over half."], "caution": "Some of these results are doubtful; see the notes after them.", "values": {"sites": {"Sr": {"Vzz_1e21_V_per_m2": -3.66, "asymmetry": 0.0, "isotope": "87Sr", "quadrupole_coupling_size_MHz": 27.0, "highest_NQR_line_MHz": 4.5}, "Ir": {"Vzz_1e21_V_per_m2": -10.5, "asymmetry": 0.0, "Vzz_axis": "along c", "isotope": "191Ir", "quadrupole_coupling_size_MHz": 208, "highest_NQR_line_MHz": 104}, "Pd": {"Vzz_1e21_V_per_m2": 3.58, "asymmetry": 0.0, "isotope": "105Pd", "quadrupole_coupling_size_MHz": 57.1, "highest_NQR_line_MHz": 17.1}, "Ge": {"Vzz_1e21_V_per_m2": -6.16, "asymmetry": 0.73, "isotope": "73Ge", "quadrupole_coupling_size_MHz": 29.2, "highest_NQR_line_MHz": 4.65}}}, "structure": {"cell": {"a": 4.268, "c": 10.691}, "sites": [["Sr", "2a", 0, 0, 0], ["Ir", "2c", 0, 0.5, 0.25], ["Pd", "2d", 0, 0.5, 0.75], ["Ge", "4e", 0, 0, 0.3699]], "relaxed_in": "r²SCAN", "starting_structure": "a calculated one from the Open Quantum Materials Database"}, "ground_state": {"method": "r²SCAN", "program": "our DFT code", "energy_above_hull_meV_per_atom": 46, "magnetic_order": "none"}, "notes_on_the_results": {"notes": ["By Löwdin's projections in our DFT code, Ir's d orbitals hold 8.10 electrons, and dxy + dx²−y² − (dxz + dyz)/2 − dz² is −0.18, with z along the axis of Vzz. These counts move charge from anions to cations, so they compare only between sites with like neighbours, and to about 0.03 electron. A positive imbalance makes Vzz more positive, but uneven p orbitals, which aren't counted, often outweigh it.", "The gradient at Pd is what is left of large parts that cancel. In our repeats of gradients over 0.3 × 10²¹ V/m² that passed our other checks, our DFT code's and VASP's sizes differed by over a quarter at 3 of 36 sites of Pd.", "The gradient at Ir is less sure than the known error says.", "At Sr, Pd and Ge, a coarser mesh of k-points may change the gradient by up to a quarter, or by 0.04 × 10²¹ V/m² where it is small."]}, "run_times": {"this_property": ["Our DFT code, r²SCAN single point with electric field gradients (5 atoms, 4,000 k-points): 58 s on 4 vCPUs (Intel Xeon).", "Our DFT code, r²SCAN single point with electric field gradients on a coarser k-mesh as a check (5 atoms, 1,944 k-points): 18 s on 4 vCPUs (Intel Xeon).", "Our DFT code, r²SCAN single point (5 atoms, 864 k-points): 20 s on 4 vCPUs (Intel Xeon).", "Together these used 6.4 vCPU-minutes."]}}